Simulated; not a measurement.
{"formula": "Bi2MnGeS6", "space_group": "R3", "property": "altermagnetism and spin splitting", "method": {"name": "r²SCAN", "program": "dft", "known_error": "Its classing of a given order agreed with a second analysis for all 137 antiferromagnets in our tests, so it is as sure as the calculated order and structure."}, "notes": ["The values leave out spin–orbit coupling.", "The remaining notes are on the crystal's structure and ground state.", "Without spin–orbit coupling, the gap in r²SCAN of a compound of Pb, Bi or Po can be far wider than the real one, as it is in PbTe and Bi₂Te₃.", "r²SCAN can choose the wrong magnetic order, or give one to a crystal that really has none."], "caution": "The crystal's structure or ground state is in some doubt; see the notes after the results.", "values": {"is_altermagnet": false, "largest_spin_moment_within_a_sphere_μB": 4.16}, "structure": {"cell": {"a": 6.749, "c": 17.117}, "sites": [["Bi", "3a", 0, 0, 0], ["Bi", "3a", 0, 0, 0.5018], ["Mn", "3a", 0, 0, 0.7111], ["Ge", "3a", 0, 0, 0.2063], ["S", "9b", -0.0224, 0.5865, 0.4454], ["S", "9b", 0.0785, 0.337, 0.2782]], "relaxed_in": "r²SCAN", "starting_structure": "a calculated one from the Alexandria database"}, "ground_state": {"method": "r²SCAN", "program": "dft", "energy_above_hull_meV_per_atom": 123, "magnetic_order": "antiferromagnetic"}, "notes_on_the_results": {"notes": ["In the calculated order, spins are opposed in 2/3 of the Mn–Mn pairs at 6.75 Å and in 2/3 at 6.91 Å. The real crystal's pattern can be another.", "It isn't an altermagnet, since a translation takes one spin's atoms to the other's, which makes the two spins' bands the same at every k-point. None of the orders that were searched is one.", "The remaining notes are on the crystal's structure and ground state.", "In its magnetic order, a distortion strains the crystal by up to 0.5% and shifts atoms by up to 0.01 Å, which is averaged out in the structure that is given."]}}